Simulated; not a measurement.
{"formula": "Se2S", "space_group": "P2_1", "property": "band gap", "method": {"name": "HSE06, without phonons or spin–orbit coupling, but for the values that name the coupling", "program": "dft", "known_error": "In our tests on 150 semiconductors to which it gave 1 to 4 eV, HSE06 missed the measured gap by 0.3 eV on average, and was up to about 1 eV too narrow in ionic ones."}, "notes": ["HSE06's band edges were sought on its k-mesh, at points where the ground state's bands lie at or near their edges, and where its own levels pointed to a narrower gap. So a place that symmetry doesn't fix is usually taken from those bands, and is only rough.", "The change that spin–orbit coupling makes to the gap is from HSE06 made self-consistent with it.", "In our tests on 16 gaps under 4 eV, HSE06 with the coupling was 0.2 eV narrower than measured on average, and it can be 1 eV narrower in an ionic crystal.", "Coordinates of k are in the reciprocal axes of the conventional cell."], "caution": "The crystal's structure or ground state is in some doubt; see the notes after the results.", "values": {"band_gap_eV": 2.22, "gap_type": "direct", "valence_top_at": "near k = (0.5, 0, 0.38)", "conduction_bottom_at": "near k = (0.5, 0, 0.38)", "least_direct_gap_eV": 2.22, "band_gap_with_spin_orbit_eV": 2.08, "least_direct_gap_with_spin_orbit_eV": 2.08}, "structure": {"cell": {"a": 4.089, "b": 8.247, "c": 4.764, "beta": 89.32}, "sites": [["Se", "2a", -0.0172, 0, 0.4269], ["Se", "2a", 0.3748, 0.6044, 0.2187], ["S", "2a", -0.0367, 0.197, 0.1092]], "relaxed_in": "r²SCAN+rVV10", "starting_structure": "a calculated one from the Alexandria database"}, "ground_state": {"method": "r²SCAN+rVV10", "program": "dft", "energy_above_hull_meV_per_atom": 41, "band_gap_eV": 1.63, "magnetic_order": "none"}, "notes_on_the_results": {"notes": ["The remaining notes are on the crystal's structure and ground state.", "Another structure of this formula, one built by analogy with a form of TeSe₂, in space group C2, lies 6 meV per atom below the crystal."]}, "run_times": {"this_property": ["HSE06 single point with band energies (6 atoms, 64 k-points, bands at 3 k-points): 25 s on 16 vCPUs (AMD EPYC).", "r²SCAN+SOC single point with band energies (6 atoms, 40 k-points, with a search for the band edges over many further k-points): 9 s on 16 vCPUs (AMD EPYC).", "HSE06+SOC single point with band energies (6 atoms, 64 k-points, bands at 3 k-points): 3.8 min on 16 vCPUs (AMD EPYC).", "r²SCAN single point, 2 runs (6 atoms): 9 s (60 k-points) and 19 s (240 k-points) on 4 vCPUs (AMD EPYC).", "r²SCAN single point with band energies, 3 runs (6 atoms, 60 k-points): from 11 s (bands at 15 k-points) to 23 s (bands at 126 k-points) on 4 vCPUs (AMD EPYC), summing to 46 s.", "Together these used 75 vCPU-minutes."]}}